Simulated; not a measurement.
{"formula": "GeSe2", "space_group": "I-42d", "property": "a dopant's or impurity's charge states, levels and formation energy", "of": {"defect": "interstitial Na"}, "series": ["Guests between the atoms in GeSe2 (I-42d)", "Na between the atoms in different crystals"], "results": {"r²SCAN+rVV10": {"method": {"name": "r²SCAN+rVV10 supercell at one k-point, searched from several starting structures in PBEsol, corrected for its size, and set against HSE06's band edges", "program": "VASP 6.6.1 for the supercells and the alignment of the band edges, and our DFT code for the host's permittivities, gap in HSE06 and competing phases, with our own scripts for the search, the relaxations and the size correction", "known_error": "As it's run here, against 10 measured levels of interstitials (all in Si or Ge), this method was 0.08 eV off on average, or 7% of the gap (18% at worst), where guessing mid-gap is 27% off. Any that it didn't find in the gap (2) count as at its edge. That passed our mark. The tests of the method as it's run here weren't blind: the calculation, and our rules for which values count, were refined after results on those cases had been seen, though nothing was fitted to them. Formation energies were checked only for 8 interstitial 3d metals in Si, and were 0.43 eV (16%) from measured ones on average, and mostly too low.", "formation_energies": "They are VASP's, and aren't shifted to our DFT code's, since no repeat in that code gave one. Only one of the host's elements is set by our DFT code's formation energy of the host. VASP's PAW files here are lighter, and on 247 binary compounds such files' formation energies differed from our DFT code's by 2% on average, but by up to 0.6 eV an ion in oxides."}, "values": {"stable_charges": null, "transition_levels": null, "formation_energy_with_fermi_level_at_valence_band_top_eV": null, "formation_energy_with_fermi_level_in_mid_gap_eV": null}}, "HSE06": {"method": {"name": "HSE06 supercell at one k-point, with the atoms relaxed from where r²SCAN+rVV10 left them after a search in PBEsol, and corrected for its size", "program": "Our DFT code, after the semilocal runs in VASP 6.6.1, with our own scripts for the search, the relaxations and the size correction", "known_error": "As it's run here, against 9 measured levels of interstitials (all in Si or Ge), this method was 0.13 eV off on average, or 12% of the gap (28% at worst), where guessing mid-gap is 26% off. Any that it didn't find in the gap (2) count as at its edge. That missed our pass mark, since it lacked over a fifth of the levels. It gave no value for 1 more. The tests of the method as it's run here weren't blind: the calculation, and our rules for which values count, were refined after results on those cases had been seen, though nothing was fitted to them."}, "values": {"stable_charges": null, "transition_levels": null}}, "DD-RSH-CAM": {"method": {"name": "DD-RSH-CAM supercell at one k-point, with the atoms relaxed from where r²SCAN+rVV10 left them after a search in PBEsol, and corrected for its size", "program": "Our DFT code, after the semilocal runs in VASP 6.6.1, with our own scripts for the search, the relaxations and the size correction", "known_error": "As it's run here, against 9 measured levels of interstitials (all in Si or Ge), this method was 0.23 eV off on average, or 20% of the gap (54% at worst), and mostly too high, where guessing mid-gap is 26% off. Any that it didn't find in the gap (2) count as at its edge. That missed our pass mark, since it lacked over a fifth of the levels. It gave no value for 1 more. The tests of the method as it's run here weren't blind: the calculation, and our rules for which values count, were refined after results on those cases had been seen, though nothing was fitted to them."}, "values": {"stable_charges": null, "transition_levels": null}}}, "explaining_quantities": {"about": "These are for the first supercell, and the charges that came out stable, except those whose energy is only an estimate. Each functional relaxes from the last one's structure, and stops once it's predicted to gain under 8 meV more (16 in r²SCAN, after its first step), so distances may be a few hundredths of an Å off its own minimum, or still the last one's. One k-point can split bonds that should be equal, by as much as 6% for a soft centre in a narrow gap, and so a splitting of that size doesn't show a real distortion. A guest's move off its site may be false too. Orbitals are Kohn–Sham ones at the supercell's one k-point, which misses the band edges, and count from that functional's own valence-band top with no correction for the cell's charge, so they aren't transition levels. The nearest atoms needn't all be bonded.", "host_band_edges_on_r²SCAN+rVV10's_structure_with_the_mean_potentials_aligned": {"r²SCAN+rVV10": {"valence_band_top_eV": 0.0, "conduction_band_bottom_eV": 1.8}, "HSE06": {"valence_band_top_eV": -0.28, "conduction_band_bottom_eV": 2.09}}, "r²SCAN+rVV10": {"moments_and_shares": "within VASP's atomic spheres", "by_charge": {"+1": {"is_settled": false, "nearest_atoms_Å": {"Se": [2.74, 2.74, 2.76, 2.76]}, "largest_move_of_a_host_atom_Å": 0.41, "the_cell's_moment_μB": 0, "highest_filled_orbital": {"eV": -0.18, "percent_on_the_guest": 0}, "lowest_empty_orbital": {"eV": 2.01, "percent_on_the_guest": 0}}, "-1": {"is_settled": false, "nearest_atoms_Å": {"Se": [2.69, 2.7, 2.79, 2.8]}, "largest_move_of_a_host_atom_Å": 0.56, "the_cell's_moment_μB": 0, "highest_filled_orbital": {"eV": 0.53, "percent_on_the_guest": 0}, "lowest_empty_orbital": {"eV": 1.89, "percent_on_the_guest": 0}}, "-2": {"is_settled": false, "nearest_atoms_Å": {"Se": [2.68, 2.69, 2.81, 2.85, 3.35]}, "the_cell's_moment_μB": 1, "moment_on_the_guest_μB": 0.0, "highest_filled_orbital": {"eV": 1.18, "percent_on_the_guest": 0}, "lowest_empty_orbital": {"eV": 1.65, "percent_on_the_guest": 0}}, "-3": {"is_settled": false, "nearest_atoms_Å": {"Se": [2.66, 2.72, 2.84, 2.85]}, "largest_move_of_a_host_atom_Å": 0.67, "the_cell's_moment_μB": 0, "highest_filled_orbital": {"eV": 0.87, "percent_on_the_guest": 0}, "lowest_empty_orbital": {"eV": 1.98, "percent_on_the_guest": 0}}}}, "HSE06": {"moments_and_shares": "Hirshfeld's and Voronoi's, in our DFT code", "by_charge": {"+1": {"is_settled": false, "nearest_atoms_Å": {"Se": [2.73, 2.73, 2.75, 2.75]}, "largest_move_of_a_host_atom_Å": 0.4, "the_cell's_moment_μB": 0, "highest_filled_orbital": {"eV": -0.2, "percent_on_the_guest": 0}, "lowest_empty_orbital": {"eV": 2.65, "percent_on_the_guest": 0}}, "-1": {"is_settled": false, "nearest_atoms_Å": {"Se": [2.71, 2.71, 2.79, 2.8]}, "largest_move_of_a_host_atom_Å": 0.61, "the_cell's_moment_μB": 0, "highest_filled_orbital": {"eV": 0.76, "percent_on_the_guest": 0}, "lowest_empty_orbital": {"eV": 2.42, "percent_on_the_guest": 0}}, "-2": {"is_settled": false, "nearest_atoms_Å": {"Se": [2.7, 2.7, 2.81, 2.85, 3.34]}, "largest_move_of_a_host_atom_Å": 0.81, "the_cell's_moment_μB": 1, "moment_on_the_guest_μB": 0.0, "highest_filled_orbital": {"eV": 1.34, "percent_on_the_guest": 0}, "lowest_empty_orbital": {"eV": 2.15, "percent_on_the_guest": 0}}, "-3": {"is_settled": false, "nearest_atoms_Å": {"Se": [2.68, 2.74, 2.85, 2.87, 3.34]}, "largest_move_of_a_host_atom_Å": 0.7, "the_cell's_moment_μB": 0, "highest_filled_orbital": {"eV": 1.02, "percent_on_the_guest": 0}, "lowest_empty_orbital": {"eV": 2.61, "percent_on_the_guest": 0}}}}, "DD-RSH-CAM": {"moments_and_shares": "Hirshfeld's and Voronoi's, in our DFT code", "by_charge": {"+1": {"is_settled": false, "nearest_atoms_Å": {"Se": [2.72, 2.72, 2.74, 2.74]}, "largest_move_of_a_host_atom_Å": 0.39, "the_cell's_moment_μB": 0, "highest_filled_orbital": {"eV": -0.2, "percent_on_the_guest": 0}, "lowest_empty_orbital": {"eV": 3.08, "percent_on_the_guest": 0}}, "-1": {"is_settled": false, "nearest_atoms_Å": {"Se": [2.7, 2.7, 2.79, 2.8]}, "largest_move_of_a_host_atom_Å": 0.6, "the_cell's_moment_μB": 0, "highest_filled_orbital": {"eV": 0.88, "percent_on_the_guest": 0}, "lowest_empty_orbital": {"eV": 2.83, "percent_on_the_guest": 0}}, "-3": {"is_settled": false, "nearest_atoms_Å": {"Se": [2.68, 2.74, 2.85, 2.86, 3.34]}, "largest_move_of_a_host_atom_Å": 0.7, "the_cell's_moment_μB": 0, "highest_filled_orbital": {"eV": 1.13, "percent_on_the_guest": 0}, "lowest_empty_orbital": {"eV": 3.03, "percent_on_the_guest": 0}}}}}, "structure": {"host": {"relaxed_in": "r²SCAN+rVV10", "relaxed_by": "our DFT code", "cell": {"a": 5.793, "c": 9.642}, "sites": [["Ge", "4a", 0, 0, 0], ["Se", "8d", 0.2477, 0.25, 0.125]], "starting_structure": "a calculated one from the Materials Project"}, "defect_in_r²SCAN+rVV10": {"supercell_vectors_Å": [[-11.586, 0.0, 0.0], [0.0, -11.586, 0.0], [-5.793, -5.793, 9.642]], "the_16_nearest_atoms_from_the_guest_by_charge_Å": {"+1, not settled": [["Se", 1.61, -1.74, -1.37], ["Se", -1.64, 1.71, -1.38], ["Se", 1.69, 1.55, 1.54], ["Se", -1.71, -1.58, 1.48], ["Ge", 2.97, -0.02, -2.35], ["Ge", -3.0, 0.01, -2.37], ["Ge", -0.02, 2.92, 2.51], ["Ge", -0.05, -2.96, 2.5], ["Se", 1.43, 1.41, -3.43], ["Se", -1.45, -1.42, -3.46], ["Se", 1.39, -1.46, 3.63], ["Se", -1.46, 1.42, 3.64], ["Ge", 3.0, 2.93, 0.1], ["Ge", -3.02, -2.96, 0.04], ["Ge", 2.96, -3.02, 0.12], ["Ge", -3.0, 2.99, 0.1]], "-1, not settled": [["Se", 1.75, 1.77, 1.04], ["Se", -1.77, -1.78, 0.99], ["Se", 1.48, -1.68, -1.66], ["Se", -1.53, 1.64, -1.67], ["Se", 1.35, -1.55, 2.86], ["Se", -1.4, 1.48, 2.87], ["Ge", 0.05, 3.19, 1.98], ["Ge", -0.13, -3.23, 1.97], ["Ge", 2.78, -0.1, -2.82], ["Ge", -2.81, 0.07, -2.87], ["Ge", -0.02, -0.03, 4.15], ["Ge", 2.9, -2.99, -0.05], ["Ge", -2.96, 2.98, -0.12], ["Ge", 3.03, 3.0, -0.52], ["Ge", -3.04, -3.04, -0.56], ["Se", 1.41, 1.38, -4.07]], "-2, not settled": [["Se", 1.82, 1.77, 0.88], ["Se", -1.89, -1.69, 0.89], ["Se", 1.6, -1.45, -1.79], ["Se", -1.65, 1.52, -1.76], ["Se", 1.71, -1.45, 2.5], ["Se", -1.75, 1.53, 2.7], ["Ge", 3.31, 0.08, 1.76], ["Ge", -3.33, 0.03, 1.8], ["Ge", -0.13, -0.05, 3.87], ["Ge", 0.04, -2.76, -2.94], ["Ge", -0.12, 2.83, -2.98], ["Ge", 3.0, -2.83, -0.2], ["Ge", -3.06, 2.95, -0.29], ["Ge", 2.99, 3.07, -0.69], ["Ge", -3.08, -2.99, -0.69], ["Se", -1.42, -1.4, -4.24]], "-3, not settled": [["Se", -1.83, -1.7, 0.91], ["Se", 1.85, 1.85, 0.73], ["Se", 1.84, -0.89, -1.97], ["Se", -1.62, 1.46, -1.83], ["Se", -1.01, 1.86, 2.62], ["Se", 1.44, -1.22, 2.8], ["Ge", 3.11, 0.11, 1.8], ["Ge", -3.09, 0.05, 2.32], ["Ge", 2.95, -2.52, -0.75], ["Ge", 0.05, 0.35, 4.0], ["Ge", 0.16, -3.0, -2.8], ["Ge", -0.09, 2.88, -2.99], ["Ge", -3.13, 2.86, -0.57], ["Ge", -2.97, -3.03, -0.63], ["Se", 1.54, -4.13, 0.38], ["Ge", 3.11, 3.05, -0.85]]}}}, "notes": {"on all the methods": ["Charges from +1 to −3 were calculated, in a supercell of 48 atoms whose images lie 11.6 Å apart. There, at one mean-value k-point, away from Γ, VASP relaxed 19 defect structures with PBEsol, and then, with r²SCAN+rVV10, the best at each charge that the defect held. A relaxation stops, often at its first step in the second functional, once it is predicted to gain under 4 meV more in the first or 8 meV in the second (16 after its first step), and that gain is counted. One that runs out of steps may have up to 50 meV left. The size correction (after Kumagai and Oba) uses a static permittivity of 9.4 to 10.5 by axis.", "Only its likeliest places were calculated, so a lower one may have been missed.", "A guest that takes a host atom's site, and leaves that atom between the others, can count as this defect too, but the search often misses such forms. The values aren't compared with those of the two as separate defects, which may cost less.", "Only the nearest neighbours are listed, so longer bonds may be left out.", "Every value leaves out spin–orbit coupling, which in r²SCAN+rVV10 narrows the host's gap by 0.06 eV (4%).", "The host was relaxed with its symmetry kept. On a coarser k-mesh that both codes took, VASP's gap with the supercell's PAW files differs from our DFT code's in HSE06 by +0.000 eV (+0.0%), and in DD-RSH-CAM by −0.019 eV (−0.7%).", "DD-RSH-CAM's share of exact exchange comes from the electronic permittivity in r²SCAN, and wasn't made self-consistent. Fitted to the screening in the random-phase approximation on r²SCAN's bands, its inverse range is 1.19 Å⁻¹.", "The search can miss a lower structure. In the quickest 59 settled defects of a random sample, twelve further random starting structures at each charge that they held lowered the least energy at some Fermi level by over 0.1 eV in 8, in r²SCAN's first supercell, and by up to 1.3 eV (26% of that gap). This record's search had no such random structures.", "To scale any error here, 0.1 eV is 4.2% of this crystal's gap in HSE06. The tests and other runs of ours that the methods' notes cite mostly used earlier builds of the programs."], "on r²SCAN+rVV10": ["The band edges are HSE06's, by our DFT code, 2.4 eV apart, with the top placed by VASP. Aligned by the mean electrostatic potential, HSE06's valence-band top lies 0.28 eV below r²SCAN+rVV10's, and its conduction-band bottom 0.29 eV above r²SCAN+rVV10's, whose gap is 1.80 eV with the supercell's settings. Unless it is said below, a deep level stays put while those edges move, so its depth changes by that edge's shift.", "The defect's levels aren't settled, since at a charge of −3 a rearrangement reached the far half of the cell. Started from the same rearrangement, the perfect supercell gains nothing that matters in PBEsol, so the rearrangement is the defect's own, and reaches too far for this cell.", "The study goes on without counting those runs of the defect, so none of the numbers below is settled. As the Fermi level rises through the gap, the defect's charge goes from +1 to −1, then −2, then −3. (+1/−1) lies 1.71 eV above the valence-band top and 0.66 eV below the conduction-band bottom. It takes more than one electron at once (negative U), and there the charge 0 lies 0.17 eV higher with its electron self-trapped (and its self-interaction taken out). (−1/−2) lies 2.30 eV above the valence-band top and 0.07 eV below the conduction-band bottom. (−2/−3) lies 2.34 eV above the valence-band top and 0.03 eV below the conduction-band bottom. A missing state could only deepen the donor level.", "At a charge of +1, it has 4 Se at 2.75 Å. At a charge of −1, it has 4 Se at 2.69 to 2.80 Å. At a charge of −2, with one unpaired electron and 76% of the atoms' spin on one Ge and three Se, it has 4 Se at 2.68 to 2.85 Å, and 5 Se atoms have moved 0.6 to 0.7 Å off their sites, and two Se have formed a bond of 2.85 Å. At a charge of −3, it has 4 Se at 2.66 to 2.85 Å.", "Formation energy, not settled: 0.70 eV with the Fermi level in mid-gap (−0.48 eV at the valence-band top and 0.46 eV at the conduction-band bottom), under the conditions of growth that favour the defect most, with a chemical potential, counted from the element at 0 K, of −2.09 eV for Na, in equilibrium with solid NaGeSe₂ (structure by analogy). Where the energy is below zero, the defect would form until it had moved the Fermi level.", "At a charge of 0 the defect can capture a hole from the valence-band top, which frees 1.88 eV. Its luminescence isn't settled, since its levels aren't, so these numbers are only for information. Of that relaxation, 0.07 eV is the correction for the cell's size, mostly for the ions' polarisation beyond it. The motion and its forces are only those within the cell. By the forces that set off that motion, the phonons' mean energy is 18 meV, and so the Huang–Rhys factor is 42. That makes the band 0.27 eV wide at half its height in the cold, and 0.47 eV at 300 K. The two states' parabolas cross 0.44 eV up, which is the classical barrier to capture without light. Any error in HSE06's gap passes into these energies. This capture is at the level (+1/0), 1.88 eV above the valence-band top and 0.49 eV below the conduction-band bottom. That isn't among the levels above, since the state at a charge of 0 misses being stable by 0.17 eV where it comes nearest. In that state the electron traps itself. 25% of its orbital is on one Ge, with 53% in all on four Se nearby. The Ge's 4 bonds to Se, of 2.36 to 2.39 Å, lengthen by between 0.08 and 0.19 Å. The Ge moves 0.26 Å relative to those neighbours.", "At a charge of −3 at least one starting structure didn't settle, or moved atoms too far out for this cell, and is left out. That near the conduction-band bottom, and at so high a charge, (−1/−2) and (−2/−3) may not lie in the gap at all, given the error of the correction for the cell's size. At a charge of −1 or −2 or −3 the defect has more electrons than its kind usually holds. The extra electrons may be trapped on the host's atoms beside it, and no run shows whether they would be lower if trapped far away.", "These further numbers aren't settled. Another state at a charge of −3 isn't counted, since a rearrangement reached the far half of the cell. If it is counted, then by r²SCAN+rVV10's own states, at +1, 0, −1, −2 and −3, without the trapped one, (−1/−3) lies 0.17 eV below the conduction-band bottom.", "The chemical potentials rest on energies at 0 K in r²SCAN+rVV10, by our DFT code, of the elements, the host and any competing phases, each relaxed within its symmetry and searched for lower magnetic states in small cells. Those phases were picked from lists of known and predicted crystals by earlier calculations and learned potentials' estimates, so one may have been missed. Unmeasured cells that seem to be only the host with a little of the guest weren't counted.", "The potentials depend on a compound of which our lists have no measured structure. If it isn't really so stable, the defect would usually cost less."], "on HSE06": ["The defect's levels aren't settled, since at a charge of −3 a rearrangement reached the far half of the cell. Started from the same rearrangement, the perfect supercell gains nothing that matters in PBEsol, so the rearrangement is the defect's own, and reaches too far for this cell. The study goes on without counting those runs of the defect, so none of the numbers below is settled.", "Our DFT code then relaxed the perfect cell and seven of the defect's structures in HSE06, on the same lattice but without dispersion forces. The perfect cell's atoms moved by up to 0.02 Å, which gained 0.05 eV, and the defect's structures were given the same moves beforehand. The valence-band top and the gap of 2.44 eV are HSE06's by our DFT code for the crystal's own cell, whose atoms were relaxed likewise, but on a k-mesh and with its symmetry kept. That widened the gap by 0.07 eV.", "At each structure's end our DFT code searched for a lower electronic state, with the net spin free. The atoms were held in that search, so it can miss a state that is lower only once they have moved. For the states that count it found none more than 0.03 eV lower.", "As the Fermi level rises through the gap, the defect's charge goes from +1 to −1, then −2, then −3. (+1/−1) lies 1.90 eV above the valence-band top and 0.54 eV below the conduction-band bottom. It takes more than one electron at once (negative U), and there the charge 0 lies 0.17 eV higher. (−1/−2) lies 2.37 eV above the valence-band top and 0.07 eV below the conduction-band bottom. (−2/−3) lies 2.44 eV above the valence-band top and 0.00 eV below the conduction-band bottom.", "Counting from the valence-band top, the study from r²SCAN+rVV10's energies, in HSE06's gap of 2.38 eV on r²SCAN's structure, has (+1/−1) at 1.71 eV; (−1/−2) at 2.30 eV; (−2/−3) at 2.34 eV.", "At a charge of +1, it has 4 Se at 2.74 Å. At a charge of −1, it has 4 Se at 2.71 to 2.80 Å. At a charge of −2, with one unpaired electron and 69% of the atoms' spin on three Se and one Ge, it has 4 Se at 2.70 to 2.85 Å, and 2 Se atoms have moved 0.6 to 0.8 Å off their sites, and two Se have formed a bond of 2.77 Å. At a charge of −3, it has 4 Se at 2.68 to 2.87 Å, and 5 Se atoms have moved 0.6 to 0.7 Å off their sites.", "The defect's own relaxation in HSE06 gained 0.02 eV at +1, 0.02 eV at 0, 0.03 eV at −1, 0.03 eV at −2 and 0.04 eV at −3.", "At a charge of −1 the defect can capture a hole from the valence-band top, which frees 1.74 eV. Its luminescence isn't settled, since its levels aren't, so these numbers are only for information. The atoms then move, by 15.7 amu^½ Å in mass-weighted distance, and give 0.80 eV to phonons, so the emission peaks at 0.93 eV. Of that relaxation, 0.06 eV is the correction for the cell's size, mostly for the ions' polarisation beyond it. The motion and its forces are only those within the cell. By the forces that set off that motion, the phonons' mean energy is 14 meV, and so the Huang–Rhys factor is 56. That makes the band 0.25 eV wide at half its height in the cold, and 0.49 eV at 300 K. The two states' parabolas cross 0.27 eV up, which is the classical barrier to capture without light. Any error in HSE06's gap passes into these energies. This capture is at the level (0/−1), 1.74 eV above the valence-band top and 0.71 eV below the conduction-band bottom. That isn't among the levels above, since the state at a charge of 0 misses being stable by 0.17 eV where it comes nearest. In that state, with one unpaired electron and 65% of the atoms' spin on two Se and one Ge, it has 4 Se at 2.72 to 2.78 Å.", "At a charge of −3 at least one starting structure didn't settle, or moved atoms too far out for this cell, and is left out. At a charge of −3 even the tetrahedra far from the defect turn, though they keep their bonds, so the energy there depends more than usual on the cell's size. That near the conduction-band bottom, and at so high a charge, (−1/−2) and (−2/−3) may not lie in the gap at all, given the error of the correction for the cell's size. At a charge of −1 or −2 or −3 the defect has more electrons than its kind usually holds. The extra electrons may be trapped on the host's atoms beside it, and no run shows whether they would be lower if trapped far away.", "These further numbers aren't settled. Another state at a charge of −3 isn't counted, since a rearrangement reached the far half of the cell before the hybrid's own relaxation. If it is counted, then by HSE06's own states, at +1, 0, −1, −2 and −3, (−1/−3) lies 0.19 eV below the conduction-band bottom."], "on DD-RSH-CAM": ["The defect's levels aren't settled, since at a charge of −3 a rearrangement reached the far half of the cell. Started from the same rearrangement, the perfect supercell gains nothing that matters in PBEsol, so the rearrangement is the defect's own, and reaches too far for this cell. The study goes on without counting those runs of the defect, so none of the numbers below is settled.", "Our DFT code then relaxed the perfect cell and seven of the defect's structures in DD-RSH-CAM, on the same lattice but without dispersion forces. The perfect cell's atoms moved by up to 0.02 Å, which gained 0.07 eV, and the defect's structures were given the same moves beforehand. The valence-band top and the gap of 2.85 eV are DD-RSH-CAM's by our DFT code for the crystal's own cell, whose atoms were relaxed likewise, but on a k-mesh and with its symmetry kept. That widened the gap by 0.09 eV. DD-RSH-CAM's share of exact exchange falls from 100% at short range to 14% at long range, which is the inverse of the crystal's electronic permittivity, and is half way between at 0.4 Å.", "At each structure's end our DFT code searched for a lower electronic state, with the net spin free. The atoms were held in that search, so it can miss a state that is lower only once they have moved. For the states that count it found none more than 0.03 eV lower.", "As the Fermi level rises through the gap, the defect's charge goes from +1 to −1, then −3. (+1/−1) lies 2.17 eV above the valence-band top and 0.68 eV below the conduction-band bottom. It takes more than one electron at once (negative U), and there the charge 0 lies 0.16 eV higher. (−1/−3) lies 2.67 eV above the valence-band top and 0.18 eV below the conduction-band bottom. It takes more than one electron at once, but there the charge −2 lies 0.02 eV higher, so near that a negative U isn't shown.", "Counting from the valence-band top, the study from r²SCAN+rVV10's energies, in HSE06's gap of 2.4 eV, has (+1/−1) at 1.71 eV; (−1/−2) at 2.30 eV; (−2/−3) at 2.34 eV. That puts (+1/−1) 0.66 eV, (−1/−2) 0.07 eV and (−2/−3) 0.03 eV below HSE06's conduction-band bottom.", "At a charge of +1, it has 4 Se at 2.73 Å. At a charge of −1, it has 4 Se at 2.70 to 2.80 Å. At a charge of −3, it has 4 Se at 2.68 to 2.86 Å.", "The defect's own relaxation in DD-RSH-CAM gained 0.01 eV at +1, 0.01 eV at 0, 0.02 eV at −1, 0.02 eV at −2 and 0.04 eV at −3.", "At a charge of −1 the defect can capture a hole from the valence-band top, which frees 2.01 eV. Its luminescence isn't settled, since its levels aren't, so these numbers are only for information. The atoms then move, by 15.6 amu^½ Å in mass-weighted distance, and give 0.81 eV to phonons, so the emission peaks at 1.20 eV. Of that relaxation, 0.06 eV is the correction for the cell's size, mostly for the ions' polarisation beyond it. The motion and its forces are only those within the cell. By the forces that set off that motion, the phonons' mean energy is 15 meV, and so the Huang–Rhys factor is 56. That makes the band 0.26 eV wide at half its height in the cold, and 0.49 eV at 300 K. The two states' parabolas cross 0.45 eV up, which is the classical barrier to capture without light. Any error in DD-RSH-CAM's gap passes into these energies. This capture is at the level (0/−1), 2.01 eV above the valence-band top and 0.84 eV below the conduction-band bottom. That isn't among the levels above, since the state at a charge of 0 misses being stable by 0.16 eV where it comes nearest. In that state, with one unpaired electron and 67% of the atoms' spin on one Ge and two Se, it has 4 Se at 2.72 to 2.78 Å.", "At a charge of −3 at least one starting structure didn't settle, or moved atoms too far out for this cell, and is left out. At a charge of −3 even the tetrahedra far from the defect turn, though they keep their bonds, so the energy there depends more than usual on the cell's size. That near the conduction-band bottom, and at so high a charge, (−1/−3) may not lie in the gap at all, given the error of the correction for the cell's size. At a charge of −1 or −3 the defect has more electrons than its kind usually holds. The extra electrons may be trapped on the host's atoms beside it, and no run shows whether they would be lower if trapped far away.", "These further numbers aren't settled. Another state at a charge of −3 isn't counted, since a rearrangement reached the far half of the cell before the hybrid's own relaxation. If it is counted, then by DD-RSH-CAM's own states, at +1, 0, −1, −2 and −3, (−1/−3) lies 0.33 eV below the conduction-band bottom."]}, "run_times": ["HSE06 single point, with a search for lower states, in our DFT code, 2 runs (48 to 49 atoms): 244 to 336 s each on 8 vCPUs (AMD EPYC, Intel Xeon).", "HSE06 relaxation, with a search for lower states, in our DFT code, 9 runs (48 to 49 atoms): 130 to 1,260 s each on 8 vCPUs (AMD EPYC, Intel Xeon).", "HSE06 band edges of the host in our DFT code (6 atoms): 10 s on 16 vCPUs (AMD EPYC).", "HSE06 relaxation of the host's own cell in our DFT code (6 atoms): 11 s on 8 vCPUs (AMD EPYC).", "HSE06 band edges of the host in our DFT code (6 atoms): 81 s on 8 vCPUs (Intel Xeon).", "DD-RSH-CAM single point, with a search for lower states, in our DFT code, 2 runs (48 to 49 atoms): 246 to 420 s each on 8 vCPUs (AMD EPYC, Intel Xeon).", "DD-RSH-CAM relaxation, with a search for lower states, in our DFT code, 9 runs (48 to 49 atoms): 275 to 1,884 s each on 8 vCPUs (AMD EPYC, Intel Xeon).", "DD-RSH-CAM band edges of the host in our DFT code (6 atoms): 13 s on 16 vCPUs (AMD EPYC).", "DD-RSH-CAM relaxation of the host's own cell in our DFT code (6 atoms): 17 s on 8 vCPUs (AMD EPYC).", "DD-RSH-CAM band edges of the host in our DFT code (6 atoms): 32 s on 8 vCPUs (Intel Xeon)."]}